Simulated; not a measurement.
{"formula": "ZnInGaSe3S", "space_group": "P1", "property": "second-order optical susceptibility", "method": {"name": "r²SCAN perturbation theory to third order, for the electrons at low frequency with the ions held, on the structure from r²SCAN+rVV10", "program": "The DFT code, with our own scripts for the figures over directions", "known_error": "In our tests on 17 crystals with gaps over 1.5 eV in r²SCAN, a main entry was typically 15% from the one measured with infrared light and at worst 3 times it, in NaNO₂, and small entries were far rougher."}, "notes": ["The response has local fields but no excitons, and keeps r²SCAN's own gap, which is about 1.9 eV on its k-mesh, though a mesh can miss the band edges.", "d is half of χ⁽²⁾, in Voigt's notation with x along a, y along b and z normal to both. Symmetry, and Kleinman's at low frequency, gives the entries that aren't listed, and all change sign in the inverted crystal.", "A powder's d is Kurtz and Perry's root mean square over orientations, which ignores phase matching. The largest d is a size, without its sign.", "Miller's ratio is the powder's d over the cube of the mean linear susceptibility.", "The remaining notes are on the crystal's structure and ground state.", "The gap in r²SCAN+rVV10 is typically 20 to 30% too narrow, by our tests."], "structure": {"cell": {"a": 5.647, "b": 5.648, "c": 6.715, "alpha": 65.14, "beta": 65.15, "gamma": 89.31}, "sites": [["Zn", "1a", 0, 0, 0], ["In", "1a", 0.5076, 0.4884, 0.004], ["Ga", "1a", 0.7571, 0.2443, 0.5103], ["Se", "1a", 0.1151, 0.0817, 0.2824], ["Se", "1a", 0.3762, 0.8862, 0.725], ["Se", "1a", 0.6166, 0.6255, 0.2828], ["S", "1a", 0.8935, 0.3619, 0.739]], "relaxed_in": "r²SCAN+rVV10", "starting_structure": "a calculated one from the Open Quantum Materials Database"}, "values": {"powder_d_pm_per_V": 24.7, "largest_d_with_pump_and_harmonic_polarised_alike_pm_per_V": 35.0, "light_polarised_for_that_d": "at θ = 53° from z and φ = −47° from x", "d_pm_per_V": {"d14": 28.9, "d32": -3.13, "d31": 2.63, "d12": 2.54, "d13": -2.01, "d11": -1.58, "d33": -1.43, "d23": 1.26, "d22": 0.53, "d16": 0.14}, "refractive_indices_for_light_polarised": {"at θ = 79° from z and φ = 148° from x": 2.52, "at θ = 56° from z and φ = −115° from x": 2.528, "at θ = 36° from z and φ = 43° from x": 2.55}, "miller_ratio_pm_per_V": 0.155}, "ground_state": {"method": "r²SCAN+rVV10", "program": "dft", "energy_above_hull_meV_per_atom": 12, "magnetic_order": "none"}, "run_times": {"this_property": ["r²SCAN DFPT Raman tensors and χ⁽²⁾ with their ground state (7 atoms, 4×4×4 k-mesh, 294-point k-mesh for the density and further k-points of its own for the field's response): 7.5 min on 16 vCPUs (AMD EPYC)."]}}